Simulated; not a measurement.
{"formula": "Mn3Al2Ge", "space_group": "Cmmm", "property": "relaxed structure and formation energy", "method": {"name": "r²SCAN", "program": "dft", "known_error": "On magnetic metals in our tests, it missed measured formation enthalpies by 0.08 eV per atom and volumes by 2% on average. Its competing phases and elements may have used one too. Put on one zero, their energies agreed within 0.13 meV per atom in nine of ten, but about one magnetic run in fifty ended in another state."}, "notes": ["The hull is built from a list of measured and predicted phases of these elements, in the same method. Most of those were relaxed by a learned potential and then loosely by DFT, which in a few left the potential's cell as it was.", "In our tests the cohesive energies of 22 transition metals missed by 0.4 eV per atom on average, and a compound carries its elements' errors in proportion.", "The states at the Fermi level are averaged over about 0.1 eV.", "A label such as Mn1 counts that element's sites, in the structure's order.", "The formation energy is relative to antiferromagnetic δ-Mn (lower in r²SCAN than its usual form), fcc Al and diamond Ge.", "Our list of phases has no other structure of this formula, so none was compared.", "r²SCAN can give a metal moments that are too large, or that the real one lacks, and can choose the wrong order.", "r²SCAN's large moments on Mn made several metals' volumes over 5% too large in our tests."], "caution": "Some of these results are doubtful; see the notes after them.", "structure": {"cell": {"a": 3.901, "b": 11.731, "c": 3.64}, "sites": [["Mn", "2a", 0, 0, 0], ["Mn", "4i", 0, 0.3339, 0], ["Al", "4j", 0, 0.1689, 0.5], ["Ge", "2c", 0.5, 0, 0.5]], "relaxed_in": "r²SCAN", "before_relaxation": {"source": "a calculated one from the Alexandria database", "space_group": "Cmmm", "cell": {"a": 4.151, "b": 12.581, "c": 2.909}, "sites": [["Mn", "2a", 0, 0, 0], ["Mn", "4i", 0, 0.345, 0], ["Al", "4j", 0, 0.1779, 0.5], ["Ge", "2c", 0.5, 0, 0.5]]}}, "values": {"formation_energy_eV_per_atom": -0.248, "energy_above_hull_meV_per_atom": 20, "cohesive_energy_eV_per_atom": 3.71, "band_gap_eV": 0.0, "states_at_fermi_level_per_eV_per_atom": 0.42, "unenhanced_sommerfeld_coefficient_mJ_per_K2_per_mol_of_atoms": 0.98, "density_g_per_cm3": 5.81, "volume_Å3_per_atom": 13.88, "magnetic_order": "antiferromagnetic", "kind_of_order_is_decided_in_this_method": true, "net_moment_μB_per_formula_unit": 0.0, "dimensions_of_bonding": 3, "is_polar": false, "nearest_neighbours_Å": {"Mn–Al": 2.66, "Mn–Ge": 2.67}, "neighbours": {"Mn1": "4 Ge at 2.67 Å, 4 Al at 2.69 Å and 4 Mn at 2.76 Å [cuboctahedron]", "Mn2": "6 Al (2 at 2.66 and 4 at 2.67 Å), 2 Ge at 2.67 Å and 4 Mn (2 at 2.76 and 2 at 2.77 Å) [cuboctahedron]", "Al": "8 Mn (2 at 2.66, 4 at 2.67 and 2 at 2.69 Å), 2 Al at 2.72 Å and 2 Ge at 2.78 Å [cuboctahedron]", "Ge": "8 Mn at 2.67 Å and 4 Al at 2.78 Å [cuboctahedron]"}, "shortest_distances_of_other_pairs_Å": {"Ge–Ge": 3.64}, "lowest_mixture_of_other_formulas": [{"formula": "MnAl", "space_group": "P4/mmm", "share_of_atoms": 0.667, "formation_energy_eV_per_atom": -0.324, "structure_is_from": "the Materials Project"}, {"formula": "Mn5Ge3", "space_group": "P6_3/mcm", "share_of_atoms": 0.267, "formation_energy_eV_per_atom": -0.193, "structure_is_from": "the Materials Project"}, {"formula": "Ge", "share_of_atoms": 0.067}], "energy_above_that_mixture_meV_per_atom": 20}, "notes_on_the_results": {"notes": ["DFT reaches this structure both by itself and after a learned potential has taken the relaxation's first steps. No distortion of lower symmetry was looked for, except any that an order of spins or orbitals brings, so the crystal may be unstable against one.", "The crystal's relaxation moved far from the starting structure."]}, "run_times": {"relaxation_and_ground_state": ["The learned potential PET-OMat, first guess at the structure, which DFT may not use (6 atoms): 9 s on 4 vCPUs (Intel Xeon).", "r²SCAN single point, 24 runs: from 5 s (6 atoms, 576 k-points, light settings) to 48 s (12 atoms, 288 k-points, spin-polarised, light settings) on 4 vCPUs, summing to 6.5 min.", "r²SCAN relaxation, 4 runs (6 atoms, spin-polarised): from 11 s (480 k-points, 6 steps) to 37 s (200 k-points, 5 steps) on 4 vCPUs (AMD EPYC), summing to 77 s.", "r²SCAN relaxation, 2 runs (12 atoms, 240 k-points, spin-polarised, 7 steps): 15 to 21 s each on 16 vCPUs.", "r²SCAN single point (12 atoms, 288 k-points, spin-polarised, light settings): 36 s on 4 vCPUs (Intel Xeon 6975P-C).", "r²SCAN single point with band energies (12 atoms, 540 k-points, bands at 204 k-points, spin-polarised): 70 s on 4 vCPUs (AMD EPYC).", "Together these used 48 vCPU-minutes."]}}